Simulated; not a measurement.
{"formula": "Na2BiInBr6", "space_group": "R3", "property": "effective masses", "method": {"name": "r²SCAN+rVV10 without spin–orbit coupling or phonons, as the bare bands' conductivity masses, averaged over each edge's carriers at 300 K", "program": "The DFT code and BoltzTraP2 26.3.1", "known_error": "Without spin–orbit coupling, masses in compounds of Tl, Pb, Bi, Po or At can be far off, and in our tests on two lead chalcogenides were about four times the measured ones or more."}, "notes": ["A carrier's mass is the harmonic mean over directions.", "The distance to the next band is the least at one k-point, among the states within 0.1 eV of the edge.", "Spin–orbit coupling on its heavy atoms can change the masses markedly.", "Coordinates of k are in the reciprocal axes of the conventional cell.", "The remaining notes are on the crystal's structure and ground state.", "Without spin–orbit coupling, the gap in r²SCAN+rVV10 of a compound of Pb, Bi or Po can be far wider than the real one, as it is in PbTe and Bi₂Te₃.", "With spin–orbit coupling a gap in r²SCAN+rVV10 is usually too narrow, so it needn't be nearer the real one than the gap without."], "structure": {"cell": {"a": 7.474, "c": 20.344}, "sites": [["Na", "3a", 0, 0, 0], ["Na", "3a", 0, 0, 0.4836], ["Bi", "3a", 0, 0, 0.6758], ["In", "3a", 0, 0, 0.1932], ["Br", "9b", 0.0124, 0.3379, 0.7497], ["Br", "9b", 0.0164, 0.6154, 0.253]], "relaxed_in": "r²SCAN+rVV10", "starting_structure": "a calculated one from the Alexandria database"}, "values": {"electron_mass_mₑ": 1.5, "electron_masses_by_direction_mₑ": {"in the ab plane": 1.5, "along c": 1.4}, "electron_density_of_states_mass_mₑ": 6.6, "effective_density_of_conduction_states_at_300_K_per_cm3": 4.2e+20, "conduction_bottom_at": "near k = (0.32, −0.31, 0.49)", "distance_to_the_next_conduction_band_eV": 0.0, "hole_mass_mₑ": 1.2, "hole_masses_by_direction_mₑ": {"in the ab plane": 1.2, "along c": 1.3}, "hole_density_of_states_mass_mₑ": 1.1, "effective_density_of_valence_states_at_300_K_per_cm3": 2.9e+19, "valence_top_at": "Γ", "distance_to_the_next_valence_band_eV": 1.26}, "ground_state": {"method": "r²SCAN+rVV10", "program": "dft", "energy_above_hull_meV_per_atom": 62, "magnetic_order": "none"}, "notes_on_the_results": {"notes": ["The conduction band comes within 0.02 eV of its bottom at the zone-boundary point k = (0, 0.5, 1) too."]}, "run_times": {"this_property": ["r²SCAN+rVV10 single point with band energies, 2 runs (10 atoms, 3×3×3 k-mesh): 4 s (bands at 1 k-point) and 13 s (bands at 35 k-points) on 4 vCPUs (AMD EPYC).", "r²SCAN+rVV10 single point with band energies, 4 runs (10 atoms, 3×3×3 k-mesh): from 17 s to 36 s (both of those: bands at 320 k-points) on 16 vCPUs, summing to 1.7 min.", "BoltzTraP2, band interpolation and Boltzmann transport (10 atoms, 4 bands, 534 irreducible k-points): 4 s on 4 vCPUs (Intel Xeon).", "Together these used 28 vCPU-minutes."]}}